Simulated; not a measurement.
{"formula": "Fe2O3", "space_group": "R-3c", "property": "relaxed structure and ground state", "method": {"name": "revPBE", "program": "dft", "in_general": "The crystal is relaxed with density functional theory in a plane-wave PAW code, using revPBE, a GGA functional, with spin. DFT starts from a learned potential's guess (PET-MAD or PET-OMat) where that lies near the starting structure, and from the starting structure too where the guess goes far. A few collinear magnetic orders are tried wherever a moment survives, and the relaxation keeps the starting symmetry unless such an order lowers it. All this is at 0 K, for perfectly ordered crystals, without zero-point energy, spin–orbit coupling, a Hubbard U or long-range dispersion forces."}, "structure": {"cell": {"a": 5.051, "c": 13.993}, "sites": [["Fe", "12c", 0, 0, 0.1435], ["O", "18e", 0.31, 0, 0.25]], "relaxed_in": "revPBE", "starting_structure": "a measured one from the Crystallography Open Database", "before_relaxation": {"space_group": "R-3c", "cell": {"a": 5.036, "c": 13.747}, "sites": [["Fe", "12c", 0, 0, 0.1448], ["O", "18e", 0.3061, 0, 0.25]]}}, "values": {"volume_Å3_per_atom": 10.31, "density_g_per_cm3": 5.15, "formation_energy_eV_per_atom": -1.161, "band_gap_eV": 0.69, "least_direct_gap_eV": 0.71, "magnetic_order": "antiferromagnetic", "net_spin_moment_μB_per_formula_unit": 0.0, "largest_atomic_spin_moment_μB": 3.41}, "measured": ["Measured at an unlisted temperature: a = 5.036 Å and c = 13.747 Å (Maslen et al., Acta Crystallographica B, 1994; COD 2101167). The relaxed volume is 2.4% larger. In the measured cell, the relaxed fractional coordinates put every atom within 0.02 Å of its measured place."], "notes_on_the_results": {"notes": ["Relaxed Fe₂O₃: space group R-3c, 10 atoms in the primitive cell, 10.31 Å³ per atom, 5.15 g/cm³", "Neighbours: Fe has 6 O (3 at 1.94 and 3 at 2.16 Å) [FeO₆ octahedron, uneven bonds, angles 78 to 103°]. O has 4 Fe (2 at 1.94 and 2 at 2.16 Å). The shortest Fe–Fe distance is 2.98 Å.", "Formation energy: −1.161 eV per atom, from ferromagnetic bcc Fe (space group Im-3m) and O₂ molecules.", "Magnetism: antiferromagnetic, with no net moment. Spins are opposed in 1/4 of the Fe–Fe pairs at 2.99 Å and in all at 3.37 Å. The moments within atomic spheres, whose radii are about 0.4 of each atom's shortest bond and so grow with it, are Fe ±3.41 μB.", "This is the lowest state found from 24 collinear starts. On one structure close to the final one, rougher runs with fewer k-points give the states these energies in meV per Fe, by the share of Fe–Fe pairs that are opposed: this order (1/4 at 2.99 Å and all at 3.73 Å), −531; 3/8 at 2.99 Å and half at 3.73 Å, −416; all at 2.99 Å and none at 3.73 Å, −326; 3/4 at 2.99 Å and all at 3.73 Å, −298; parallel, 0. With each relaxed and with the full k-points, this state lies 397 meV per Fe below parallel spins. The list leaves out further states, from −153 up. In the list, the state at 0 is a metal.", "Band gap (revPBE): 0.69 eV, indirect, from a point near k = (0.15, 0.45, 0.12) to a point near k = (0.52, 0.03, 0.03). At their nearest, the two edges' k-points lie 0.23 Å⁻¹ apart. The least direct gap is 0.71 eV, at a point near k = (0.12, 0.46, 0.15). Here k is in the reciprocal axes of the conventional cell."]}, "run_times": {"this_calculation": ["revPBE single point, 27 runs: from 5 s (10 atoms, 6×6×6 k-mesh, spin-polarised, light settings) to 39 s (20 atoms, 108 k-points, spin-polarised, light settings) on 4 vCPUs (Intel Xeon), summing to 6.2 min.", "revPBE relaxation, 6 runs (spin-polarised): from 6 s (10 atoms, 448 k-points, 5 steps) to 21 s (20 atoms, 200 k-points, 11 steps) on 16 vCPUs, summing to 79 s.", "revPBE single point (10 atoms, 6×6×6 k-mesh, spin-polarised, light settings): 1.7 min on 4 vCPUs (Intel Xeon).", "revPBE single point with band energies, 2 runs (10 atoms, 432 k-points, spin-polarised): 9 s (bands at 249 k-points) and 17 s (bands at 105 k-points) on 16 vCPUs (Intel Xeon).", "revPBE single point with band energies (10 atoms, 432 k-points, bands at 60 k-points, spin-polarised): 23 s on 4 vCPUs (Intel Xeon).", "Together these used 61 vCPU-minutes."]}}